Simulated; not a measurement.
{"property": "XPS core-level shifts at a defect", "host": "silicon", "formula": "Si", "space_group": "Fd-3m", "defect": "Al on a site of Si next to a vacancy of Si", "symbol": "Al_Si–v_Si(+1)", "charge": 1, "series": ["Core-level shifts of Al in silicon"], "method": "Every value is calculated by DFT, and not measured, in the plane-wave PAW program VASP 6.6.1. The cell has 216 sites, on a lattice from r²SCAN in our DFT code, with one mean-value k-point, a cutoff of 320 eV and the PAW files Al_GW and Si_GW. The start is the lowest state of this charge in an earlier search of many sites, shapes and spins, in r²SCAN and HSE06. Its relaxation is in the meta-GGA r²SCAN, as a closed shell. That state's bonds, charges and core levels are used to choose at most three atoms, within 5.5 Å of the defect. On that structure, r²SCAN, the screened hybrid HSE06 and the GGA PBEsol give each one's binding energy as the difference of two total energies (ΔSCF), without and with a whole core hole. Its electron leaves the cell, the valence electrons relax, and the atoms and the other core electrons are held. The hole has no spin, and there is no spin–orbit coupling. Such an energy holds a constant of the PAW file, so only its shift is given, from a reference in the same supercell. Our own code aligns each cell with the perfect one by its far atoms' core levels, and takes out the potential of a charged defect's images, as Kumagai and Oba's point charges (Phys. Rev. B 89, 195205) in the crystal's calculated static permittivity. The warm-ups start from neutral atoms' density, which in a charged cell draws a harmless warning from VASP's mixer (BRMIX).", "definitions": "A positive shift is to a higher binding energy. It's that between two peaks of one sample, with one Fermi level, in the limit of few defects. A defect that moves the Fermi level also moves all the peaks together, which isn't counted. A charged defect's own potential is counted, with no screening by free carriers or by a nearby defect of the other sign. The initial-state part is from the Kohn–Sham core level in the ground state, and the screening part is the rest, which is negative where the electrons screen the hole better than at the reference. The final state is the one that an SCF with a closed shell reached, and there are no satellites, widths or intensities. Few atoms lie beside a dilute defect, so a shift doesn't show that its peak could be seen. A small v is a vacancy.", "lab_check": "This method missed its lab check, whose mark was a mean miss of 25%. On 36 shifts of a host's atom with one or two known bonds changed, r²SCAN's mean miss was 0.63 eV, or 56% of the measured shifts' mean size (59% in HSE06 and 52% in PBEsol). Of the 34 that were measured at 0.3 eV or more, it gave 33 the right sign and 1 almost no shift, but it gave the smaller shift of Si–H in silicon the wrong sign. All are lines of O, C, Si, Ge or As, so no metal's line was checked, and none was measured at a lone defect in a bulk crystal. They are of the same bond at a surface, at an interface or in a film, where its strain, screening and charge differ. Our shift was too large in 13 of the 14 where our defect was charged (mostly O–H), and too small in 15 of the 22 where it was neutral. On 6 shifts between two forms of a guest, mostly in heavily doped or implanted samples, r²SCAN's mean miss was 2.55 eV (89%), with every sign right. Most of that miss is from two shifts in SiO₂ between forms of opposite charge, which it made about 2.5 times too large.", "known_error": "In our tests in r²SCAN, a cell about twice as large moved 35 shifts at 16 charged defects by a mean 0.02 eV (1.5% of their mean size) and at most 0.08, and 12 shifts at 6 neutral ones by a mean 0.04 eV (6%) and at most 0.15, at a deep defect in silicon. A cutoff of 600 eV with harder PAW files for the light elements moved 20 shifts by a mean 0.01 eV (0.7%). Like atoms' core levels in the perfect cells differ by up to 0.04 eV, and mostly by under 0.01, so a shift of under 0.1 eV means little. Searching 61 defects again, with three times the random moves, found a lower state at 7 of their 183 stable charges (4%).", "notes": ["In r²SCAN an atom of Al_Si–v_Si(+1) moved 0.86 Å from the start, which was HSE06's shape, so the two functionals may differ on its structure.", "With one k-point, atoms that should be alike beside a deep defect in silicon can differ in their places and shifts, and the most shifted of them is the one given. ", "In our tests on a few gas molecules, the frozen core of this PAW file for Al put two Al 2p shifts a mean 0.15 eV (12%) off all-electron ΔSCF's in PySCF.", "In our tests on a few gas molecules, the frozen core of this PAW file for Si made Si 2p shifts about 10% larger than all-electron ΔSCF's in PySCF with bonds to F or Cl, and about 20% with bonds to O."], "lines": [{"line": "Al 2p", "atom": "Al1", "which": "the defect's own Al", "neighbours_in_r²SCAN": "6 Si at 2.77 to 2.83 Å", "against": "the line of Al_Si(-1) in the same crystal", "note": "With the hole the lowest empty level lies only 0.14 eV in r²SCAN and 0.10 eV in PBEsol above the highest filled one, at this k-point, and the far atoms feel only part of the charge that they do of a hole in the perfect crystal (62% in r²SCAN and 56% in PBEsol). So some charge may have fallen towards that hole, or another final state may lie close by, and this shift is less sure.", "shift_eV": {"r²SCAN": 2.06, "HSE06": 2.18, "PBEsol": 1.91}, "agreement_between_methods": "The three methods agree on the sign. They span 0.27 eV, or 13% of their mean size.", "parts_in_r²SCAN_eV": {"initial_state": 2.32, "screening": -0.26}, "alignment_and_images_included_in_r²SCAN_eV": 0.33, "reference_sites_in_r²SCAN": [{"neighbours": "4 Si at 2.41 to 2.42 Å"}]}, {"line": "Si 2p", "atom": "Si2", "which": "the Si whose bonds the defect changes most, or one of several such, which is on or near a site of its own, 2.2 Å from the nearest part of the defect", "neighbours_in_r²SCAN": "3 Si at 2.36 to 2.40 Å and 1 Al at 2.82 Å", "against": "the line of Si in the perfect crystal", "no_value": {"r²SCAN": "With the core hole, the far atoms feel about half of the usual charge or less, by a rough test of ours. So unless a filled defect level is only polarised, the valence band may have given the defect much of an electron, leaving a hole spread over the cell, whose energy this cell can't give."}}], "structure_in_r²SCAN": {"shape": "One Al lies between the sites, with 6 Si at 2.77 to 2.83 Å. A 4-fold site of Si is empty, 1.22 Å from the Al. A 4-fold site of Si is empty, 1.14 Å from the Al. The two empty sites are 2.36 Å apart.", "largest_force_eV_per_Å": 0.03, "triplet_above_the_closed_shell_at_this_structure_and_k_point_eV": 0.23, "nearest_and_most_shifted_atoms": {"columns": "atom, x, y and z (Å from the defect's middle), and initial-state shift (eV; Al 2p and Si 2p) from its own site in the perfect crystal, or for one of the defect's own atoms from its reference", "rows": ["Al1 -0.016 -0.017 -0.016 +2.32", "Si2 1.918 1.916 -0.704 +0.57", "Si3 -1.903 -1.901 0.720 +0.50", "Si4 -0.689 1.933 1.922 +0.41", "Si5 1.934 -0.689 1.922 +0.43", "Si6 0.712 -1.917 -1.908 +0.36", "Si7 -1.919 0.713 -1.908 +0.38", "Si8 3.313 3.312 0.661 +0.30", "Si9 -3.299 -3.299 -0.643 +0.29", "Si10 -0.644 -3.308 -3.308 +0.27", "Si11 -3.308 -0.645 -3.308 +0.28", "Si12 0.661 3.325 3.325 +0.28", "Si13 3.326 0.663 3.325 +0.29", "Si14 0.691 -2.034 3.407 +0.14", "Si15 -2.035 0.693 3.407 +0.14", "Si16 0.667 3.405 -2.041 +0.17"]}, "references": {"Al_Si(-1)": "One Al lies on a 4-fold site of Si, with 4 Si at 2.41 to 2.42 Å."}, "primitive_cell_Å": ["0.0000 2.7221 -2.7221", "-2.7221 -2.7221 0.0000", "0.0000 2.7221 2.7221"], "supercell_matrix": [[-3, -6, -3], [-3, 0, 3], [-3, 0, -3]], "nearest_image_Å": 16.3}, "run_times": ["r²SCAN relaxation in VASP, with core levels and a triplet's single point, 2 runs (215 to 216 atoms): 602 to 6,832 s each on 16 vCPUs (AMD EPYC).", "r²SCAN relaxation of the perfect cell in VASP, with core levels and Bader charges (216 atoms): 466 s on 16 vCPUs (AMD EPYC).", "r²SCAN single point in VASP, and its Bader charges in critic2 (216 atoms): 447 s on 16 vCPUs (Intel Xeon).", "r²SCAN single points without a core hole and with each, in VASP, from a semilocal warm-up, 3 runs (215 to 216 atoms): 481 to 812 s each on 16 vCPUs (AMD EPYC, Intel Xeon).", "HSE06 single point without a core hole, in VASP, from a semilocal warm-up, 3 runs (215 to 216 atoms): 1,166 to 1,414 s each on 16 vCPUs (AMD EPYC).", "HSE06 single point with a core hole, in VASP, from a semilocal warm-up, 3 runs (215 to 216 atoms): 870 to 1,200 s each on 16 vCPUs (AMD EPYC, Intel Xeon).", "PBEsol single points without a core hole and with each, in VASP, from a semilocal warm-up, 3 runs (215 to 216 atoms): 225 to 359 s each on 16 vCPUs (AMD EPYC).", "PBEsol single point without a core hole, in VASP, from a semilocal warm-up (216 atoms): 156 s on 16 vCPUs (AMD EPYC)."]}